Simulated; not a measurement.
{"formula": "Sr3Hf2O7", "space_group": "Ccce", "property": "surface energy and band edges", "of": {"face": "(0 0 1)", "termination": "2 O, with Sr3Hf2O3 at 1.14 Å beneath it as cut"}, "method": {"name": "r²SCAN on a slab, with HSE06 for the band edges that are marked so", "program": "dft", "known_error": "In our tests on ten faces, ionisation energies were on average 0.4 eV off in HSE06 and 0.8 in r²SCAN, and up to 1.1 and 1.7 too low (MgO), and seven faces' affinities 0.3 and 0.4 eV off on average, and up to 0.9 and 1.2; the surface energy is untested."}, "notes": ["The band edges are the crystal's own, and leave out the face's states in the gap.", "The slab is bare and stoichiometric. A learned potential (PET-OMat) chose its cut and starting positions, from which r²SCAN relaxed it, with its middle held. A reconstruction may have been missed.", "The values leave out spin–orbit coupling.", "The remaining notes are on the crystal's structure and ground state.", "The gap in r²SCAN is typically 20 to 30% too narrow, by our tests."], "structure": {"origin_choice": 2, "cell": {"a": 5.729, "b": 21.286, "c": 5.728}, "sites": [["Sr", "4a", 0, 0.25, 0.25], ["Sr", "8f", 0, 0.0615, 0.25], ["Hf", "8f", 0, 0.6516, 0.25], ["O", "4b", 0, 0.25, 0.75], ["O", "8f", 0, 0.5537, 0.25], ["O", "16i", 0.1992, 0.1532, 0.0507]], "relaxed_in": "r²SCAN", "starting_structure": "a calculated one from the Materials Project", "slab": {"atoms": 72, "thickness_A": 17.2, "surface_cell": {"a": 5.73, "b": 11.02, "gamma": 105.1}}}, "values": {"surface_energy_J_per_m2": 1.18, "ionisation_energy_eV": 6.06, "electron_affinity_eV": 1.25, "ionisation_energy_hse06_eV": 6.73, "electron_affinity_hse06_eV": 1.03, "gap_at_face_eV": 4.13, "filled_surface_states_above_valence_top_eV": 0.25, "empty_surface_states_below_conduction_bottom_eV": 0.43, "tensile_surface_stress_averaged_over_directions_N_per_m": 0.6, "outer_atoms_move_out_from_slab_middle_A": {"O": -0.17}}, "ground_state": {"method": "r²SCAN", "program": "dft", "energy_above_hull_meV_per_atom": 11, "magnetic_order": "none"}, "notes_on_the_results": {"notes": ["The cut breaks 9.8 Sr–O (2.86 to 2.87 Å) and 6.6 Hf–O (2.07 Å) bonds per nm², besides 13.1 Sr–O (3.12 to 3.19 Å) contacts, for the two new faces together."]}, "run_times": {"this_property": ["The learned potential PET-OMat, first guess at the structure, which DFT may not use (24 atoms): 13 s on 4 vCPUs (AMD EPYC).", "The learned potential PET-OMat, screening and relaxations of candidate slabs, 4 runs: from 80 s (at most 128 atoms, 1 face) to 4.9 min (at most 128 atoms, 12 faces) on 16 vCPUs, summing to 10 min.", "r²SCAN relaxation in a fixed cell (24 atoms, 9 k-points, cell with vacuum, 4 steps): 29 s on 4 vCPUs (Intel Xeon Platinum 8488C).", "r²SCAN single point, 2 runs (24 atoms): 15 s (48 k-points) and 23 s (16 k-points, cell with vacuum) on 4 vCPUs (AMD EPYC).", "r²SCAN relaxation in a fixed cell, 5 runs (cell with vacuum): from 14 s (48 atoms, 9 k-points, 2 steps) to 40 s (72 atoms, 6 k-points, 7 steps) on 16 vCPUs (AMD EPYC), summing to 2.1 min.", "r²SCAN single point, 7 runs (cell with vacuum): from 13 s (48 atoms, 6 k-points) to 34 s (48 atoms, 8 k-points) on 16 vCPUs, summing to 2.7 min.", "r²SCAN single point, 3 runs (24 atoms): from 14 s to 23 s (both of those: 40 k-points) on 4 vCPUs (AMD EPYC), summing to 52 s.", "r²SCAN single point with band energies, 3 runs (cell with vacuum): from 46 s (48 atoms, 16 k-points, bands at 28 k-points) to 81 s (72 atoms, 8 k-points, bands at 22 k-points) on 16 vCPUs (AMD EPYC), summing to 3.3 min.", "r²SCAN single point with band energies (24 atoms, 20 k-points, bands at 1 k-point): 17 s on 4 vCPUs (AMD EPYC).", "HSE06 single point with band energies (24 atoms, 20 k-points, bands at 3 k-points): 29 s on 16 vCPUs (AMD EPYC).", "HSE06 single point, 3 runs (cell with vacuum): from 25 s (24 atoms, 9 k-points) to 1.9 min (48 atoms, 6 k-points) on 16 vCPUs (AMD EPYC), summing to 3.6 min.", "Together these used 6.1 vCPU-hours.", "These runs were for 3 cuts of its faces together."]}}